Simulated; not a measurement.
{"formula": "Sr2Pd3Ge4Si", "space_group": "P-4m2", "property": "relaxed structure and formation energy", "method": {"name": "r²SCAN", "program": "dft", "known_error": "On alloys and other crystals with few anions or none in our tests, it missed measured formation enthalpies by 0.05 eV per atom and volumes by 1.5% on average. Its competing phases and elements may have used any of our builds. Put on one zero, their energies agreed within 0.13 meV per atom in nine of ten, but about one magnetic run in fifty ended in another state."}, "notes": ["A learned potential took the relaxation's first steps, and DFT finished it. No distortion of lower symmetry was looked for, except any that an order of spins or orbitals brings, so the crystal may be unstable against one.", "The hull is built from a list of measured and predicted phases of these elements, in the same method. Most of those were relaxed by a learned potential and then loosely by DFT, which in a few left the potential's cell as it was.", "In our tests the cohesive energies of 22 transition metals missed by 0.4 eV per atom on average, and a compound carries its elements' errors in proportion.", "The states at the Fermi level are averaged over about 0.1 eV.", "A label such as Pd1 counts that element's sites, in the structure's order.", "Our list of phases has no other structure of this formula, so none was compared."], "values": {"formation_energy_eV_per_atom": -0.582, "energy_above_hull_meV_per_atom": 79, "cohesive_energy_eV_per_atom": 4.19, "band_gap_eV": 0.0, "states_at_fermi_level_per_eV_per_atom": 0.38, "unenhanced_sommerfeld_coefficient_mJ_per_K2_per_mol_of_atoms": 0.9, "density_g_per_cm3": 6.83, "volume_Å3_per_atom": 19.78, "magnetic_order": "none", "dimensions_of_bonding": 3, "is_polar": false, "nearest_neighbours_Å": {"Pd–Ge": 2.51, "Ge–Si": 2.6, "Sr–Ge": 3.3}, "neighbours": {"Sr": "8 Ge (4 at 3.30 and 4 at 3.40 Å), 6 Pd (4 at 3.31 and 2 at 3.44 Å) and 2 Si at 3.44 Å", "Pd1": "4 Ge at 2.60 Å, 4 Si at 3.05 Å and 4 Sr at 3.44 Å", "Pd2": "5 Ge (1 at 2.51 and 4 at 2.55 Å) and 4 Sr at 3.31 Å", "Ge1 and Ge2": "4 Pd at 2.55 Å, 4 Ge at 3.05 Å and 4 Sr at 3.40 Å [distorted cuboctahedron]", "Ge3": "3 Pd (1 at 2.51 and 2 at 2.60 Å), 2 Si at 2.60 Å and 4 Sr at 3.30 Å", "Si": "4 Ge at 2.60 Å, 4 Pd at 3.05 Å and 4 Sr at 3.44 Å"}, "lowest_mixture_of_other_formulas": [{"formula": "Sr2PdGe3", "space_group": "Fmmm", "share_of_atoms": 0.367, "formation_energy_eV_per_atom": -0.753, "structure_is_from": "Alexandria"}, {"formula": "SrPdGe3", "space_group": "I4mm", "share_of_atoms": 0.361, "formation_energy_eV_per_atom": -0.561, "structure_is_from": "the Materials Project"}, {"formula": "Pd2Si", "space_group": "P-62m", "share_of_atoms": 0.2, "formation_energy_eV_per_atom": -0.683, "structure_is_from": "the Materials Project"}, {"formula": "SrPd6Si6", "space_group": "Ibam", "share_of_atoms": 0.072, "formation_energy_eV_per_atom": -0.627, "structure_is_from": "the Materials Project"}], "energy_above_that_mixture_meV_per_atom": 79}, "structure": {"cell": {"a": 4.32, "c": 10.599}, "sites": [["Sr", "2g", 0, 0.5, 0.2526], ["Pd", "1a", 0, 0, 0], ["Pd", "2g", 0, 0.5, 0.6272], ["Ge", "1c", 0.5, 0.5, 0.5], ["Ge", "1d", 0, 0, 0.5], ["Ge", "2g", 0, 0.5, 0.8641], ["Si", "1b", 0.5, 0.5, 0]], "relaxed_in": "r²SCAN", "before_relaxation": {"source": "a calculated one from the Alexandria database", "space_group": "P-4m2", "cell": {"a": 4.4, "c": 10.503}, "sites": [["Sr", "2g", 0, 0.5, 0.2507], ["Pd", "1a", 0, 0, 0], ["Pd", "2g", 0, 0.5, 0.6266], ["Ge", "1c", 0.5, 0.5, 0.5], ["Ge", "1d", 0, 0, 0.5], ["Ge", "2g", 0, 0.5, 0.867], ["Si", "1b", 0.5, 0.5, 0]]}}, "notes_on_the_results": {"notes": ["The formation energy is relative to fcc Sr (ferromagnetic in r²SCAN, unlike the real metal; the moments lower that metal by about 8 meV per Sr atom), fcc Pd (ferromagnetic in r²SCAN, unlike the real metal; the moments lower that metal by about 10 meV per Pd atom), diamond Ge and diamond Si.", "No lower state came from starting with parallel or opposed spins."]}, "run_times": {"relaxation_and_ground_state": ["The learned potential PET-MAD, first guess at the structure, which DFT may not use (10 atoms): 12 s on 4 vCPUs (AMD EPYC).", "r²SCAN single point, 9 runs (10 atoms): from 12 s (192 k-points, light settings) to 30 s (192 k-points, spin-polarised, light settings) on 4 vCPUs (AMD EPYC), summing to 2.9 min.", "r²SCAN single point, 3 runs (20 atoms, spin-polarised, light settings): from 12 s (98 k-points) to 19 s (96 k-points) on 16 vCPUs (AMD EPYC), summing to 45 s.", "r²SCAN relaxation (10 atoms, 196 k-points, 5 steps): 8 s on 16 vCPUs (AMD EPYC).", "r²SCAN single point with band energies (10 atoms, 256 k-points, bands at 115 k-points): 16 s on 16 vCPUs (AMD EPYC).", "Together these used 31 vCPU-minutes."]}}